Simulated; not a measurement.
{"formula": "LaNiZn4", "space_group": "P-6m2", "property": "orbital make-up of the electronic states", "method": {"name": "r²SCAN, with Löwdin's projections of the states", "program": "our DFT code", "known_error": "In our tests on 61 crystals, our DFT code and VASP agreed within 0.05 eV on a centre and 1 point on a share nine times in ten, but another choice of orbitals often changes a share by 10 to 60% of itself, and typically moves a centre by 0.1 eV, or by 0.3 for an early metal's d and 0.7 for a metal's p."}, "notes": ["Our DFT code projects the states on free atoms' orbitals, made orthogonal by Löwdin's method, and our own script averages over energy, so counts and shares are approximate.", "A shell's centre is the mean energy of the middle 80% of its filled states, over all its element's atoms, and its marks are the means around their 10% and 90% points. Its count includes its share of the bonds, so a formally empty shell has one too.", "In our tests against measurement (in arXiv:1505.05245 and arXiv:2007.11150), r²SCAN put the d states of Zn and Cd 1.6 to 3.2 eV too high.", "Energies are from the Fermi level, and states are counted down to −12 eV, or −17 for La 5d and Zn 3d. A shell may have gaps between its marks, so its centre is a mean and needn't be a level. Weight in a distant band can pull a mark far out, and the centre too.", "Densities of states are of both spins, and are converged to about 5%, except beside narrow peaks and in dips. Those at the Fermi level are averaged over about 0.1 eV, so beside a steep edge they take in its tail.", "The d shell of La is wide enough to take in part of the neighbours' states, so its weight in the filled states and at the Fermi level can be too high.", "The f shell of La is empty in the free atom, so its count is mixed in from other states, and its weight in the filled states and at the Fermi level depends much on the projection."], "caution": "Some of these results are doubtful; see the notes after them.", "values": {"filled_shells": {"La 5d": {"electrons_per_atom": 3.1, "centre_eV": -2.17, "lower_mark_eV": -6.5, "upper_mark_eV": -0.3}, "La 4f": {"electrons_per_atom": 0.2, "centre_eV": -1.62, "lower_mark_eV": -5.5, "upper_mark_eV": -0.2}, "Ni 3d": {"electrons_per_atom": 9.0, "centre_eV": -1.56, "lower_mark_eV": -2.5, "upper_mark_eV": -0.7}, "Zn 3d": {"electrons_per_atom": 10.0, "centre_eV": -7.48, "lower_mark_eV": -8.0, "upper_mark_eV": -7.0}}, "states_at_the_fermi_level_per_eV_per_atom": 0.54, "mean_states_per_eV_per_atom_in_ranges_from_the_fermi_level": {"−1.5 to 0 eV": 0.81, "−0.3 to 0 eV": 0.6, "0 to 0.3 eV": 0.53, "0 to 1.5 eV": 0.37}, "shares_at_the_fermi_level_percent": {"La 5d": 32, "Ni 3d": 22, "La 4f": 3, "Zn 3d": 1, "the rest": 41}, "states_at_the_fermi_level_per_eV_per_atom_of_its_element": {"La 5d": 1.05, "La 4f": 0.11, "Ni 3d": 0.71, "Zn 3d": 0.01}}, "structure": {"cell": {"a": 5.288, "c": 4.197}, "sites": [["La", "1a", 0, 0, 0], ["Ni", "1c", "1/3", "2/3", 0], ["Zn", "1e", "2/3", "1/3", 0], ["Zn", "3k", 0.4955, 0.5045, 0.5]], "relaxed_in": "r²SCAN", "starting_structure": "a calculated one from the Materials Project"}, "ground_state": {"method": "r²SCAN", "program": "our DFT code", "energy_above_hull_meV_per_atom": 13, "magnetic_order": "none"}, "notes_on_the_results": {"notes": ["Within 1.5 eV of the Fermi level the density of states, per eV and atom and averaged over about 0.1 eV, is highest (1.64) at −1.35 eV. It stays above half of that from −2.03 to −1.07 eV, which reaches beyond those 1.5 eV. Within 1.5 eV of the Fermi level it is lowest (0.23) at +1.15 eV.", "The rest of the states lies in shells that aren't named, such as most elements' outer s, or in no orbital, as between the atoms. At the Fermi level it is so large that the named shells are a poor description. Most metals' empty p shells aren't projected on, so their neighbours' counts and shares take in part of that weight."]}, "run_times": {"this_property": ["Our DFT code, r²SCAN single point with density of states (6 atoms, 576 k-points, 3,136-point k-mesh for the density of states): 50 s on 4 vCPUs (AMD EPYC)."]}}